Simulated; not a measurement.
{"formula": "Tm2Ti2O7", "space_group": "Fd-3m", "property": "point defect", "of": {"defect": "Mg on Tm's site"}, "method": {"name": "r²SCAN supercell at one k-point, searched from several starting structures in PBEsol, corrected for its size, and set against HSE06's band edges", "program": "VASP 6.6.1, with our DFT code for the band edges and the permittivity, and pydefect 0.10.1 for the correction", "known_error": "Twenty-four acceptors' levels were 0.26 eV from measured ones on average, and mostly too deep; formation energies were 0.5 eV off for Schottky and Frenkel pairs, nearly all in halides, and a like calculation of neutral oxygen vacancies was 0.8 eV off."}, "notes": ["Charges from +3 to −1 were calculated, in a supercell of 88 atoms whose images lie 10.0 Å apart. There, at one mean-value k-point, away from Γ, VASP relaxed 16 defect structures with PBEsol, and then, with r²SCAN, the best at each charge that the defect held. A relaxation stops, often at its first step in the second functional, once it is predicted to gain under 4 meV more in the first or 8 meV in the second, and that gain is counted. One that runs out of steps may have up to 50 meV left. The size correction (after Kumagai and Oba) uses a static permittivity of over 200.", "Aligned by the mean electrostatic potential, HSE06's valence-band top lies 0.69 eV below r²SCAN's, and its conduction-band bottom 0.55 eV above r²SCAN's, whose gap is 3.17 eV with the supercell's settings. The 4f electrons of Tm are held in the core, so any band edge, level or trapping that they would bring is left out. Unless it is said below, a deep level stays put while those edges move, so its depth changes by that edge's shift.", "Only the nearest neighbours are listed, so longer bonds may be left out. In such a compound of Ti, HSE06's gap may be too wide as well as too narrow, and the levels' depths err with it. The edges' error also passes into the formation energies of charged states, and of those with a shallow or localised carrier.", "The remaining notes are on the crystal's structure and ground state.", "A real form can lie above another if it is made at high pressure or temperature. DFT can also misrank two forms, as r²SCAN puts rutile above anatase, and hcp Co above bcc.", "Tm is calculated as trivalent, with its 4f electrons held in the core, so their moment and levels are left out. Its PAW file is pslibrary's, regenerated with an added f projector that was set by agreement with VASP.", "Tm's empty 4f level may really lie below the conduction band, and narrow the gap.", "The gap in r²SCAN is usually too narrow, unless a real 4f level lies inside it."], "caution": "Some of these results are doubtful; see the notes after them.", "structure": {"origin_choice": 2, "cell": {"a": 9.996}, "sites": [["Tm", "16c", 0, 0, 0], ["Ti", "16d", 0.5, 0.5, 0.5], ["O", "8a", 0.125, 0.125, 0.125], ["O", "48f", 0.4176, 0.125, 0.125]], "relaxed_in": "r²SCAN", "starting_structure": "a calculated one from the Materials Project"}, "values": {"host_band_gap_eV": 4.41, "stable_charges": null, "transition_levels": [{"charges": "+2/+1", "above_valence_band_eV": null, "below_conduction_band_eV": null}, {"charges": "+1/-1", "above_valence_band_eV": null, "below_conduction_band_eV": null}], "formation_energy_with_fermi_level_at_valence_band_top_eV": {"+2": 0.88, "+1": null, "-1": 2.54}, "formation_energy_with_fermi_level_in_mid_gap_eV": 0.34, "growth_for_these_energies": {"favours_the_defect": "most", "chemical_potentials_from_elements_at_0_K_eV": {"Mg": -5.04, "Tm": -8.56}, "in_equilibrium_with": ["O₂ gas at 1000 K and 1 bar", "solid MgTiO₃ from the Materials Project"]}, "unpaired_electrons_outside_4f_shells": {"+2": 1, "+1": 0, "-1": 0}}, "ground_state": {"method": "r²SCAN", "program": "our DFT code", "energy_above_hull_meV_per_atom": 16, "magnetic_order_without_4f_moments": "none"}, "notes_on_the_results": {"notes": ["At a charge of −1, it has 5 O at 2.03 to 2.19 Å, where Tm had 8 O at 2.16 to 2.43 Å (of which 3 O are now 2.99 to 3.24 Å away), and lies 0.6 Å off the site. At a charge of +2, with one unpaired electron and 64% of the atoms' spin on two O, it has 6 O at 1.99 to 2.28 Å, where Tm had 8 O at 2.16 to 2.43 Å (of which 2 O are now 2.73 to 3.14 Å away), and lies 0.6 Å off the site, and one O atom has moved 1.4 Å towards the defect's site, and two O have formed a bond of 1.42 Å.", "At a charge of +1 it or the atoms near it can rearrange, but the best such structure that was found misses being stable by 0.37 eV where it comes nearest: it has 6 O at 1.95 to 2.31 Å, where Tm had 8 O at 2.16 to 2.43 Å (of which 2 O are now 2.98 to 3.01 Å away), and lies 0.6 Å off the site, and one O atom has moved 1.6 Å towards the defect's site, and two O have formed a bond of 1.50 Å.", "The following capture's numbers are only for information, and aren't settled, since one of its two states is never stable. At a charge of 0 the defect can capture an electron from the conduction-band bottom, which frees 3.88 eV. The atoms then move, by 5.2 amu^½ Å in mass-weighted distance, and give 1.23 eV to phonons, so the emission peaks at 2.65 eV. Of that relaxation, 0.34 eV is the correction for the cell's size, mostly for the ions' polarisation beyond it. The motion and its forces are only those within the cell. By the forces that set off that motion, the phonons' mean energy is 58 meV, and so the Huang–Rhys factor is 21. That makes the band 0.63 eV wide at half its height in the cold, and 0.70 eV at 300 K. The two states' parabolas cross 1.4 eV up, which is the classical barrier to capture without light. Any error in HSE06's gap passes into these energies. This capture is at the level (0/−1), 0.53 eV above the valence-band top and 3.88 eV below the conduction-band bottom. That isn't among the levels above, since the state at a charge of 0 misses being stable by 0.03 eV where it comes nearest. In that state the hole traps itself. 65% of its orbital is on one O, with 13% in all on two more O nearby. The first O's 2 bonds to Ti, of 1.90 to 1.99 Å, lengthen by between 0.07 and 0.12 Å, its bond to Mg, of 2.19 Å, hardly changes, and its bond to Tm, of 2.53 Å, lengthens by 0.50 Å. The O moves 0.32 Å relative to those neighbours.", "The closed shell at a charge of +1 came out unstable beside a stable open one, from whose structure it wasn't started. So a lower form or spin of it may have been missed, and its energy and levels aren't settled.", "These numbers aren't settled, and are only for information. The charges that came out stable are +2 and −1. With the Fermi level at the valence-band top, the formation energy came out at 1.80 eV at a charge of +1. Counted from the valence-band top, the runs put the level (+2/−1) at 0.56 eV.", "With the Fermi level at the valence-band top, the formation energy is 2.01 eV at a charge of 0. By these runs that charge is never stable.", "O₂ is taken as no richer than at 1000 K and 1 bar, and all else is at 0 K. With the Fermi level less than 1.87 eV below the conduction-band bottom its energy is below zero, so it would form until it had pushed the Fermi level back.", "The remaining notes are on the crystal's structure and ground state.", "The crystal lies 16 meV per atom above another structure of this formula, one from the Materials Project in space group P2_1."]}, "run_times": {"this_property": ["Our DFT code, r²SCAN single point (22 atoms, 4×4×4 k-mesh): 8 s on 4 vCPUs (AMD EPYC).", "Our DFT code, HSE06 single point with band energies (22 atoms, 3×3×3 k-mesh, bands at 1 k-point): 32 s on 16 vCPUs (AMD EPYC).", "Our DFT code, r²SCAN single point with band energies (22 atoms, 4×4×4 k-mesh, bands at 4 k-points): 5 s on 4 vCPUs (AMD EPYC).", "Our DFT code, r²SCAN DFPT Γ-point phonons, permittivity and Born charges with their ground state (22 atoms, 4×4×4 k-mesh, 6×6×6 k-mesh for the field's response in a reduced basis): 6.0 min on 16 vCPUs (AMD EPYC).", "pydefect, finite-size charge corrections, 28 runs: 2 to 4 s each on 4 vCPUs, summing to 71 s.", "Its runs, timed or not, include those on the perfect crystal, and any on an element, but not those behind its hull of competing phases."]}}